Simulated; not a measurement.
{"formula": "Rb2KAcCl6", "space_group": "P2_1/c", "property": "electric field gradients and quadrupole couplings", "method": {"name": "r²SCAN+rVV10", "program": "dft", "known_error": "In our tests on 74 crystals, 83 quadrupole couplings of various elements lay typically 10% from the measured ones, and within 25% four times in five, though small ones can be far off."}, "notes": ["The gradients are for atoms at rest. Vzz is the tensor's principal value of largest size. A coupling is the size of eQVzz/h, for the isotope's tabulated quadrupole moment Q (Stone, IAEA, INDC(NDS)-0833, 2021). A site's number counts its element's sites in the structure's order.", "We haven't compared a gradient at Ac with measurement, so the known error doesn't cover it.", "The values leave out spin–orbit coupling.", "The remaining notes are on the crystal's structure and ground state.", "The gap of a halide in r²SCAN+rVV10 is typically 25 to 35% too narrow, by our tests."], "caution": "Some of these results are doubtful; see the notes after them.", "structure": {"cell": {"a": 7.662, "b": 8.247, "c": 13.043, "beta": 122.94}, "sites": [["Rb", "4e", 0.2108, 0.079, 0.743], ["K", "2a", 0, 0, 0], ["Ac", "2d", 0.5, 0, 0.5], ["Cl", "4e", 0.1395, 0.1839, 0.4435], ["Cl", "4e", 0.2489, 0.7106, 0.4273], ["Cl", "4e", 0.389, 0.0565, 0.2545]], "relaxed_in": "r²SCAN+rVV10", "starting_structure": "a calculated one from the Alexandria database"}, "values": {"sites": {"Rb": {"Vzz_1e21_V_per_m2": 2.18, "asymmetry": 1.0, "isotope": "87Rb", "quadrupole_coupling_size_MHz": 7.03, "highest_NQR_line_MHz": 4.06}, "K": {"Vzz_1e21_V_per_m2": 0.65, "asymmetry": 0.77, "isotope": "39K", "quadrupole_coupling_size_MHz": 0.95, "highest_NQR_line_MHz": 0.52}, "Ac": {"Vzz_1e21_V_per_m2": 4.17, "asymmetry": 0.6}, "Cl1": {"Vzz_1e21_V_per_m2": -1.32, "asymmetry": 0.92, "Vzz_axis": "at 82° to its shortest bond (to Ac)", "isotope": "35Cl", "quadrupole_coupling_size_MHz": 2.6, "highest_NQR_line_MHz": 1.47}, "Cl2": {"Vzz_1e21_V_per_m2": 1.96, "asymmetry": 0.74, "Vzz_axis": "towards a neighbouring Ac", "isotope": "35Cl", "quadrupole_coupling_size_MHz": 3.87, "highest_NQR_line_MHz": 2.11}, "Cl3": {"Vzz_1e21_V_per_m2": 1.31, "asymmetry": 0.95, "Vzz_axis": "towards a neighbouring Ac", "isotope": "35Cl", "quadrupole_coupling_size_MHz": 2.59, "highest_NQR_line_MHz": 1.47}}}, "ground_state": {"method": "r²SCAN+rVV10", "program": "dft", "energy_above_hull_meV_per_atom": 60, "magnetic_order": "none"}, "notes_on_the_results": {"notes": ["By Löwdin's projections, Cl1's p orbital along the axis of Vzz holds 1.88 electrons, and the two across it 1.86 each on average; Cl2's p orbital along the axis of Vzz holds 1.83 electrons, and the two across it 1.89 each on average; Cl3's p orbital along the axis of Vzz holds 1.83 electrons, and the two across it 1.88 each on average. These counts move charge from anions to cations, so they compare only between sites with like neighbours, and to about 0.03 electron. In our tests an imbalance of under 0.2 electron followed the gradient poorly.", "Where the asymmetry is near 1, Vzz's sign and axis say little."]}, "run_times": {"this_property": ["r²SCAN+rVV10 single point with electric field gradients (20 atoms, 60 k-points): 23 s on 16 vCPUs (Intel Xeon).", "r²SCAN+rVV10 single point (20 atoms, 60 k-points): 32 s on 16 vCPUs (Intel Xeon).", "Together these used 15 vCPU-minutes."]}}